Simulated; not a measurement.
{"formula": "AgBiO(SeO4)", "space_group": "C2/c", "property": "orbital make-up of the electronic states", "method": {"name": "r²SCAN, with Löwdin's projections of the states", "program": "our DFT code", "known_error": "In our tests on 61 crystals, our DFT code and VASP agreed within 0.05 eV on a centre and 1 point on a share nine times in ten, but another choice of orbitals often changes a share by 10 to 60% of itself, and typically moves a centre by 0.1 eV, or by 0.3 for an early metal's d and 0.7 for a metal's p."}, "notes": ["Our DFT code projects the states on free atoms' orbitals, made orthogonal by Löwdin's method, and our own script averages over energy, so counts and shares are approximate.", "A shell's centre is the mean energy of the middle 80% of its filled states, over all its element's atoms, and its marks are the means around their 10% and 90% points. Its count includes its share of the bonds, so a formally empty shell has one too.", "What a shell has below the lowest energy that is counted, as in the 2s bands of N, O and F, is left out, so its count can be short.", "Energies are from the valence-band top, and states are counted down to −12 eV, or −17 for Bi 6s. A shell may have gaps between its marks, so its centre is a mean and needn't be a level. Weight in a distant band can pull a mark far out, and the centre too.", "The shares of the highest filled and the lowest empty state are means over any states that are degenerate with them. Those within 0.3 eV can differ, since a flatter band nearby can outweigh that state.", "The rest of the states lies in shells that aren't named, such as most elements' outer s, or in no orbital, as between the atoms. Most metals' empty p shells aren't projected on, so their neighbours' counts and shares take in part of that weight.", "These states are calculated without spin–orbit coupling, which would split Bi 6p and Se 4p.", "The remaining notes are on the crystal's structure and ground state.", "r²SCAN puts Cu's and Ag's filled d levels too high, so such a compound's gap is typically 0.8 to 1.5 eV too narrow, and can close.", "With spin–orbit coupling a gap in r²SCAN is usually too narrow, so it needn't be nearer the real one than the gap without."], "values": {"filled_shells": {"Ag 4d": {"electrons_per_atom": 9.9, "centre_eV": -2.61, "lower_mark_eV": -4.1, "upper_mark_eV": -1.4}, "Bi 6s": {"electrons_per_atom": 1.8, "centre_eV": -9.22, "lower_mark_eV": -12.1, "upper_mark_eV": -1.9}, "Bi 6p": {"electrons_per_atom": 1.2, "centre_eV": -5.04, "lower_mark_eV": -8.4, "upper_mark_eV": -1.6}, "Se 4p": {"electrons_per_atom": 1.4, "centre_eV": -8.0, "lower_mark_eV": -8.7, "upper_mark_eV": -5.9}, "O 2p": {"electrons_per_atom": 4.8, "centre_eV": -4.55, "lower_mark_eV": -8.1, "upper_mark_eV": -2.0}}, "shares_within_0.3_eV_of_the_valence_band_top_percent": {"O 2p": 71, "Bi 6s": 16, "Ag 4d": 7, "Bi 6p": 2, "Se 4p": 1, "the rest": 4}, "shares_within_0.3_eV_of_the_conduction_band_bottom_percent": {"Bi 6p": 39, "O 2p": 27, "Ag 4d": 2, "Se 4p": 1, "the rest": 31}, "shares_of_the_highest_filled_state_percent": {"O 2p": 74, "Bi 6s": 18, "Ag 4d": 4, "Se 4p": 1, "the rest": 3}, "shares_of_the_lowest_empty_state_percent": {"Bi 6p": 43, "O 2p": 24, "Ag 4d": 2, "the rest": 30}}, "structure": {"cell": {"a": 7.88, "b": 9.309, "c": 8.141, "beta": 116.94}, "sites": [["Ag", "4e", 0, 0.323, 0.25], ["Bi", "4a", 0, 0, 0], ["Se", "4e", 0, 0.6623, 0.25], ["O", "4e", 0, 0.0947, 0.25], ["O", "8f", 0.0931, 0.2374, 0.6445], ["O", "8f", 0.1621, 0.4478, 0.9007]], "relaxed_in": "r²SCAN", "starting_structure": "a calculated one from the Alexandria database"}, "ground_state": {"method": "r²SCAN", "program": "our DFT code", "energy_above_hull_meV_per_atom": 126, "magnetic_order": "none"}, "run_times": {"this_property": ["Our DFT code, r²SCAN single point with density of states (16 atoms, 100 k-points, 800-point k-mesh for the density of states): 35 s on 16 vCPUs (AMD EPYC)."]}}